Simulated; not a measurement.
{"formula": "CoNi2Ir8", "space_group": "C2/m", "property": "orbital make-up of the electronic states", "method": {"name": "r²SCAN, with Löwdin's projections of the states", "program": "our DFT code", "known_error": "In our tests on 61 crystals, our DFT code and VASP agreed within 0.05 eV on a centre and 1 point on a share nine times in ten, but another choice of orbitals often changes a share by 10 to 60% of itself, and typically moves a centre by 0.1 eV, or by 0.3 for an early metal's d and 0.7 for a metal's p."}, "notes": ["Our DFT code projects the states on free atoms' orbitals, made orthogonal by Löwdin's method, and our own script averages over energy, so counts and shares are approximate.", "A shell's centre is the mean energy of the middle 80% of its filled states, over all its element's atoms, and its marks are the means around their 10% and 90% points. Its count includes its share of the bonds, so a formally empty shell has one too.", "Energies are from the Fermi level, and states are counted down to −12 eV. A shell may have gaps between its marks, so its centre is a mean and needn't be a level. Weight in a distant band can pull a mark far out, and the centre too.", "Densities of states are of both spins, and are converged to about 5%, except beside narrow peaks and in dips. Those at the Fermi level are averaged over about 0.1 eV, so beside a steep edge they take in its tail.", "The rest of the states lies in shells that aren't named, such as most elements' outer s, or in no orbital, as between the atoms. Most metals' empty p shells aren't projected on, so their neighbours' counts and shares take in part of that weight.", "These states are calculated without spin–orbit coupling, which would split Ir 5d.", "The remaining notes are on the crystal's structure and ground state.", "r²SCAN puts the magnetic metals Cr, Fe and Co too low in energy beside many of their compounds, so one that has been made can seem unstable, most of all where that element is among its competing phases.", "r²SCAN can give a metal moments that are too large, or that the real one lacks, and can choose the wrong order."], "values": {"filled_shells": {"Co 3d": {"electrons_per_atom": 7.6, "centre_eV": -2.79, "lower_mark_eV": -5.4, "upper_mark_eV": -0.7}, "Ni 3d": {"electrons_per_atom": 8.8, "centre_eV": -2.1, "lower_mark_eV": -4.3, "upper_mark_eV": -0.6}, "Ir 5d": {"electrons_per_atom": 7.9, "centre_eV": -3.85, "lower_mark_eV": -6.7, "upper_mark_eV": -0.9}}, "states_at_the_fermi_level_per_eV_per_atom": 0.94, "mean_states_per_eV_per_atom_in_ranges_from_the_fermi_level": {"−1.5 to 0 eV": 1.21, "−0.3 to 0 eV": 1.0, "0 to 0.3 eV": 0.93, "0 to 1.5 eV": 0.95}, "shares_at_the_fermi_level_percent": {"Ir 5d": 64, "Ni 3d": 21, "Co 3d": 9, "the rest": 6}, "states_at_the_fermi_level_per_eV_per_atom_of_its_element": {"Co 3d": 0.97, "Ni 3d": 1.07, "Ir 5d": 0.83}}, "structure": {"cell": {"a": 13.54, "b": 3.778, "c": 5.971, "beta": 105.71}, "sites": [["Co", "2a", 0, 0, 0], ["Ni", "4i", 0.2715, 0, 0.3628], ["Ir", "4i", 0.093, 0, 0.4564], ["Ir", "4i", 0.181, 0, 0.9068], ["Ir", "4i", 0.3614, 0, 0.8145], ["Ir", "4i", 0.4553, 0, 0.268]], "relaxed_in": "r²SCAN", "starting_structure": "a calculated one from the Alexandria database"}, "ground_state": {"method": "r²SCAN", "program": "our DFT code", "energy_above_hull_meV_per_atom": 27, "magnetic_order": "antiferromagnetic"}, "notes_on_the_results": {"notes": ["Within 1.5 eV of the Fermi level the density of states, per eV and atom and averaged over about 0.1 eV, is highest (1.50) at the lower end of that range. Within 1.5 eV of the Fermi level it is lowest (0.55) at the upper end of that range."]}, "run_times": {"this_property": ["Our DFT code, r²SCAN single point with density of states (22 atoms, 162 k-points, 935-point k-mesh for the density of states, spin-polarised): 5.4 min on 16 vCPUs (AMD EPYC)."]}}